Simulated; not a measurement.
{"formula": "YPdTeO6", "space_group": "P-31c", "property": "altermagnetism and spin splitting", "method": {"name": "r²SCAN", "program": "dft", "known_error": "Its classing of a given order agreed with a second analysis for all 137 antiferromagnets in our tests, so it is as sure as the calculated order and structure."}, "notes": ["These values belong to the calculated collinear order, which may well not be the real one, and another order would have others.", "The values leave out spin–orbit coupling.", "The remaining notes are on the crystal's structure and ground state.", "r²SCAN can choose the wrong magnetic order, or give one to a crystal that really has none."], "caution": "The crystal's structure or ground state is in some doubt; see the notes after the results.", "values": {"is_altermagnet": false, "largest_spin_moment_within_a_sphere_μB": 0.57}, "structure": {"cell": {"a": 5.25, "c": 9.664}, "sites": [["Y", "2b", 0, 0, 0], ["Pd", "2c", "1/3", "2/3", 0.25], ["Te", "2d", "2/3", "1/3", 0.25], ["O", "12i", 0.024, 0.3674, 0.6377]], "relaxed_in": "r²SCAN", "starting_structure": "a calculated one from the Alexandria database"}, "ground_state": {"method": "r²SCAN", "program": "dft", "energy_above_hull_meV_per_atom": 16, "magnetic_order": "antiferromagnetic"}, "notes_on_the_results": {"notes": ["In the calculated order, spins are parallel out to 5.25 Å, and opposed in all of the Pd–Pd pairs at 5.70 Å and in all at 7.75 Å. The real crystal's pattern can be another.", "It isn't an altermagnet, since an inversion takes one spin's atoms to the other's, which makes the two spins' bands the same at every k-point. None of the orders that were searched is one.", "The remaining notes are on the crystal's structure and ground state.", "A distortion to a lower symmetry strains the crystal by up to 1.9% and shifts atoms by up to 0.07 Å, which is averaged out in the structure that is given.", "Without a U, the gap in r²SCAN of a compound with moments on an open d shell can be several times too narrow."]}}